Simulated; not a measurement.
{"step": "RuO3(OH)* → RuO4* + H*", "face": "CsCl-type RuSi(110)", "about": "Part of a network of reactions for the thermal atomic layer deposition of RuSi on itself. The slab was cut from the crystal at rev-vdW-DF2's lattice (a = 2.931 Å), and is 6.3 Å thick, with its lowest 50% of atoms held and Ru and Si outermost. In rev-vdW-DF2 it had the lowest surface energy of 8 endings of 5 low-index faces that aren't polar, each in its smallest cell, at chemical potentials midway between those of the film's equilibria with its two neighbouring solids. In rev-vdW-DF2's tests of this slab with Cl, CO and an adatom, a finer k-mesh than the energies' moved an energy of adsorption by up to 0.03 eV (1.5%), a wider cell (where the site was the same) by 0.02 eV (1.1%), and more held layers by 0.04 eV (2.2%), where the percentages are of those energies' mean size. The film is taken to be this form of the crystal, though it may grow in another, or be amorphous.", "method": "Plane-wave PAW DFT in our DFT code. rev-vdW-DF2 made the structures and vibrations, from starts that learned potentials proposed, and r²SCAN+rVV10, optB88-vdW and RPBE are single points on those structures. optB88-vdW is close kin to rev-vdW-DF2, so their agreement shows little, and RPBE has no dispersion, so it binds large fragments too weakly. A star marks what is adsorbed. Each fragment is alone in its cell on a clean face, where a film that grows is crowded and rough. Energies are electronic, with no zero-point energy unless they say so. The slab is Ru32Si32, with its lowest 32 atoms held, in a cell of 0.97 nm² by 22.5 Å, with a dipole correction. Its k-mesh is 2×2 shifted for structures and 3×3 for energies, which are extrapolated from a Gaussian smearing of 0.2 eV. Each energy had a search for lower electronic states. rev-vdW-DF2's also tested for a magnet, and the other methods have spin only where it found one. Wavenumbers are with the slab held still, so by the reduced mass the stretch of a bond to one of its atoms is too low, by up to about half where that atom is much the lighter. Reactants and products are each at their lowest found, and apart, from runs that aren't among those timed here. For a metal complex that any cycle doses, a whole silane, H2, O2, O3 and N2O, that is only among the forms in which it lands from the gas. Atoms count as bonded within 1.22 times the sum of their covalent radii plus 0.1 Å, and hollows of different stacking aren't told apart.", "search": "The learned potential PET-MAD began 18 scans and 40 guesses with the bonds half made, and refined the lowest, which it also tried at 24 other places. Another learned potential climbed from 32 copies of the lowest tops. DFT tried 4 of the lowest paths, and a lower one may exist. Moves between sites and conformers are taken to be faster than the step. One calculator jumped between all these structures, which is the likely cause of any warning on its trajectory's energy.", "known_errors": ["Against 15 barriers of small molecules on Ru, Rh, Ir and NiAl, derived from measurements (three are those of functionals that match molecular beams, one of them RPBE), the mean absolute error was 0.41 eV (46% of the mean size) in rev-vdW-DF2, 0.50 (55%) in r²SCAN+rVV10, 0.35 (39%) in optB88-vdW and 0.16 (18%) in RPBE. On average rev-vdW-DF2 put the 7 from the gas 0.56 eV (77%) too low, the 5 splittings on the surface 0.29 eV (31%) too low and the 3 recombinations 0.28 eV (22%) too high. In rev-vdW-DF2, 29 differences between them of over 0.2 eV (0.87 on average) were 58% off, and 86% had the right sign. So rev-vdW-DF2 missed our pass mark (0.2 eV and 25%, with differences under 50% off and 85% right in sign). RPBE met it. Trends between faces are barely tested. No measured case had a halogen, a precursor or a large ligand, or was on Mo or a silicide.", "In all 26 whole reactions that were checked against tabulated enthalpies (of metal halides, carbonyls and RuO₄), all four methods put the way from the gaseous precursor to the film too far uphill, by a mean 1.6 to 1.9 eV a molecule (47% to 57% of the mean size). Their spread doesn't show this error, and how it's shared among the steps is unknown.", "A random 162 steps were searched again on PET-MAD alone, about three times as hard and from another seed. In rev-vdW-DF2 its top was over 0.1 eV lower (about 14% of a typical barrier) in 24, and that much higher in 11. Only 10 of the lower ones were converged saddles that lead to the products, and those were at most 0.5 eV lower.", "As a test of the program alone, VASP made r²SCAN+rVV10 single points on the same structures for 1099 steps of smaller fragments without spin. Its barriers differed from our DFT code's by a mean 0.004 eV (0.6% of their mean size), and by at most 0.03."], "outcome": "The top is a saddle that was converged on DFT's forces, with a negative curvature along its mode. DFT relaxations from its two sides gave the structures before and after it. Those could stop at 0.05 eV/Å, so either may be a shelf and no true minimum.", "top_above_the_reactants_eV": {"rev-vdW-DF2": 1.38, "r²SCAN+rVV10": 1.26, "optB88-vdW": 1.5, "RPBE": 1.75, "range": "0.49 eV, 33% of their mean size (0.24 eV without RPBE)"}, "reaction_energy_eV": {"rev-vdW-DF2": 0.45, "r²SCAN+rVV10": 0.45, "optB88-vdW": 0.45, "RPBE": 0.57, "range": "0.12 eV, 25% of their mean size (0.00 eV without RPBE)", "signs": "agree"}, "rates": {"about": "By transition-state theory, at kT/h over the highest in free energy of the top and the two sides, with no tunnelling, diffusion or count of equivalent paths. Where two fragments meet, a constant is per site, and is to be multiplied by both coverages. The adsorbate's atoms vibrate harmonically on a rigid slab, with imaginary modes and those under 50 cm⁻¹ raised to that, which understates the entropy of what is loosely bound.", "°C": [200, 300, 400], "forward": {"rev-vdW-DF2_zero_point_change_to_the_top_eV": -0.17, "rev-vdW-DF2_prefactor_over_the_top_at_300_°C_per_s": "5.7e+12", "log10_rate_constant_per_s": {"rev-vdW-DF2": [-0.2, 2.1, 3.7], "r²SCAN+rVV10": [1.1, 3.2, 4.6], "optB88-vdW": [-1.4, 1.1, 2.9], "RPBE": [-4.1, -1.1, 1.0], "range": [5.2, 4.3, 3.6], "range_without_RPBE": [2.5, 2.1, 1.7]}}, "backward": {"rev-vdW-DF2_zero_point_change_to_the_top_eV": -0.04, "rev-vdW-DF2_prefactor_over_the_top_at_300_°C_per_s": "4.6e+12", "log10_rate_constant_per_s": {"rev-vdW-DF2": [3.1, 4.8, 6.0], "r²SCAN+rVV10": [4.4, 5.9, 6.9], "optB88-vdW": [1.9, 3.8, 5.2], "RPBE": [0.6, 2.7, 4.2], "range": [3.8, 3.2, 2.7], "range_without_RPBE": [2.5, 2.1, 1.7]}}}, "in_rev-vdW-DF2": {"apart": {"RuO3(OH)*": "Ru to 1 Ru and 3 Si; O to 1 Si (×4)", "RuO4*": "Ru to 1 Ru and 3 Si; O to 1 Si (×4)", "H*": "H to 1 Ru"}, "along_the_path": {"before": {"eV_against_the_top_on_the_structures_mesh": -1.21, "parting_O2–H3_Å": 0.98, "bonded": "Ru to 1 Ru and 3 Si; O to 1 Si (×4)"}, "top": {"eV_against_the_top_on_the_structures_mesh": 0.0, "parting_O2–H3_Å": 1.43, "bonded": "Ru to 1 Ru and 2 Si; O to 1 Si (×4); H to 1 Ru"}, "after": {"eV_against_the_top_on_the_structures_mesh": -0.55, "parting_O2–H3_Å": 2.7, "bonded": "Ru to 1 Ru and 2 Si; O to 1 Si (×2); H to 1 Ru; O to 1 Ru and 1 Si (×2)"}}, "at_the_top": {"bonds_to_the_slab_Å": {"Ru1–Ru(s)": [2.31], "Ru1–Si(s)": [2.86, 2.88], "O2–Si(s)": [1.73], "H3–Ru(s)": [1.81], "O4–Si(s)": [1.66], "O5–Si(s)": [1.66], "O6–Si(s)": [1.66]}, "own_bonds_Å": {"Ru1–O2": 2.02, "Ru1–O4": 2.09, "Ru1–O5": 1.99, "Ru1–O6": 2.08}, "bader_charge_e": -3.75, "bader_charges_e": {"Ru1": 1.2, "O2": -1.18, "H3": 0.15, "O4": -1.33, "O5": -1.25, "O6": -1.33}, "work_function_eV": {"clean": 5.14, "with_it": 5.64}, "d_band_centre_of_the_bonded_atoms_when_clean_eV": -1.33, "moment_of_the_cell_μB": 1.5, "largest_move_of_a_slab_atom_Å": 0.75, "wavenumbers_cm-1": "1159i 107 111 167 197 216 242 314 374 390 427 467 566 621 642 653 891 1077", "structure_Å": "Ru1 0.00 0.00 1.86; O2 -1.95 -0.46 2.15; H3 -2.14 -1.73 1.53; O4 0.23 -2.02 1.37; O5 -0.36 1.92 2.23; O6 1.98 0.49 1.45; Si(s) -2.60 0.00 0.62; Si(s) -0.79 2.51 0.74; Ru(s) -0.33 0.28 -0.41; Ru(s) -1.65 -2.35 -0.10; Si(s) 1.15 -2.57 0.11; Si(s) 2.81 -0.16 0.18"}}, "run_times": ["a search for a fragment's poses with the learned potential PET-MAD (70 atoms): 483 s on 16 vCPUs (AMD EPYC).", "a search for a step's saddles with the learned potential PET-MAD (70 atoms): 654 s on 16 vCPUs (AMD EPYC).", "rev-vdW-DF2 search for a saddle and its ends in our DFT code, with the learned potential PET-MAD choosing the steps, 2 runs (70 atoms): 1,134 to 1,426 s each on 16 vCPUs (AMD EPYC).", "rev-vdW-DF2 relaxation of a slab in our DFT code (64 atoms): 22 s on 16 vCPUs (AMD EPYC).", "rev-vdW-DF2 single point on a slab in our DFT code, with a search for lower electronic states, 3 runs (64 to 70 atoms): 13 to 325 s each on 16 vCPUs (AMD EPYC).", "r²SCAN+rVV10 single point on a slab in our DFT code, with a search for lower electronic states, 2 runs (64 to 70 atoms): 57 to 415 s each on 16 vCPUs (AMD EPYC).", "optB88-vdW single point on a slab in our DFT code, with a search for lower electronic states, 2 runs (64 to 70 atoms): 25 to 222 s each on 16 vCPUs (AMD EPYC).", "RPBE single point on a slab in our DFT code, with a search for lower electronic states, 2 runs (64 to 70 atoms): 15 to 134 s each on 16 vCPUs (AMD EPYC).", "searches for saddles and their ends with a learned potential, and not DFT (70 atoms): 5 s on one shared H100.", "rev-vdW-DF2 force constants of an adsorbate by finite differences in our DFT code (70 atoms): 692 s on 16 vCPUs (AMD EPYC)."]}